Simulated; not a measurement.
{"material": "YCu₂ on CdS(000-1)", "family": "metallic compounds on III–V and II–VI semiconductors", "design": {"semiconductor": "CdS", "face": "(000-1)", "contact": "YCu2"}, "name": "YCu₂ on CdS(000-1)", "semiconductor": "CdS", "semiconductor_face": "(000-1)", "contact": "YCu2", "contact_structure": "relaxed from COD 2310298", "contact_space_group": "Imma", "spin": "none, so any magnetic order is left out", "terminating_element": null, "segregated_element": null, "method": "Periodic cells of alternating semiconductor and contact, each with two interfaces and its own orientation of the contact, which takes the strain. The learned potential PET-MAD chose each cell's endings and arrangement. Our DFT code then relaxed all but the semiconductor's middle in r²SCAN (PAW, 480 eV). A barrier joins r²SCAN's Fermi level to the bulk's HSE06 band edges through the electrostatic potential in that middle, with spin–orbit coupling in the valence edge. It is the named face's, and the interface energy is the mean of that face's and the opposite one's. The interface energy is against the bulk semiconductor and the strained contact, whose strain energy is the learned potential's, at the chemical potentials given, which are in the middle of any range that is left free, and against the pure element for any added atoms. That with no reservoir has each cell at the potentials that favour it least, of those that the two crystals allow. A relaxation has settled once its forces are under 0.12 eV/Å and the next step promises under 0.03 eV, or once they are under 0.35 eV/Å and two steps have gained under 0.03 eV.", "check_against_measurements": {"summary": "This method failed its comparison with measurements on such contacts. Against 47 published barriers of cleanly laid contacts on III–V crystals, nearly all pure metals and two on an antimony-covered face, it was 0.30 eV off (root mean square), and 0.19 eV too low on average. The difference between two contacts on one crystal was 0.22 eV off, which is worse than the 0.17 eV of predicting none, though the difference between two semiconductors under one metal did beat that. These compounds, the ordered alloys and interface energies are unchecked. So these values are this method's, and aren't known to be a real contact's.", "properties": {}}, "notes": ["on this polar face the barrier is rough, as the potential's slope in the semiconductor's middle is followed in a straight line to the face", "every interface is clean and at 0 K; the search lets the outer 3 to 4 Å of each crystal mix, which for a reactive metal can take up most or all of the contact, as that may be only 11 Å thick", "the search is short and can miss the lowest arrangement, and the barriers have no image lowering or band bending", "the k-mesh is shifted to leave out the zone's centre, so states at a band's very edge aren't sampled; a negative barrier means that the Fermi level lies in the band, and its size is rough", "VASP supplied the band edges' small steps from the k-mesh to the true extrema, and the spin–orbit shift", "the search could add or remove outer atoms, so the element that meets the contact needn't be the one that usually ends this face", "the comparison with measurements above has no II–VI crystal; in a separate one, electron barriers on ZnS, ZnTe and CdTe were nearly 0.4 eV too low"], "caution": "Some of these results are doubtful; see the notes after them.", "electron_barrier_eV": 0.33, "hole_barrier_eV": 1.83, "hse06_band_gap_eV": 2.16, "interface_energy_J_per_m2": -1.92, "interface_energy_with_no_reservoir_J_per_m2": -1.02, "values_are": "means over the cells", "cells_without_a_result": 0, "barrier_standard_error_eV": 0.09, "barrier_standard_error_is": "from these cells' scatter", "chemical_potentials_against_the_elements_eV": {"Cd": -0.81, "S": -0.81, "Y": -0.39, "Cu": -0.19}, "cells": [{"contact_face": "(110)", "contact_strains_percent": [3.2, -0.2], "area_angstrom2": 60.2, "formula": "Cd28Cu28S35Y17", "electron_barrier_eV": 0.16, "hole_barrier_eV": 2.0, "interface_energy_J_per_m2": -1.96, "rough_electron_barrier_at_the_opposite_face_eV": -0.56, "depth_of_the_deepest_atom_whose_bonding_differs_from_the_bulks_angstrom": 3.8, "k_mesh": [4, 4, 1], "largest_force_eV_per_angstrom": 0.089, "relaxation_settled": true, "thickest_mixed_layer_angstrom": 4.0, "contact_atoms": 45, "contact_atoms_over_3.6_angstrom_from_the_semiconductors": 21, "structure_from_the_learned_potential": {"lattice_angstrom": [[6.256, 3.612, 0.0], [-4.17, 7.223, 0.0], [-2.085, 2.657, 39.724]], "species": ["Cu", "Cu", "Cu", "Cu", "Cu", "Cu", "Cu", "Y", "Cu", "S", "Y", "Y", "Y", "S", "S", "Y", "S", "S", "Cd", "Cd", "Cd", "S", "Cd", "S", "S", "S", "Cd", "Cd", "Cd", "Cd", "S", "S", "S", "S", "Cd", "Cd", "Cd", "Cd", "S", "S", "S", "S", "Cd", "Cd", "Cd", "Cd", "S", "S", "S", "S", "Cd", "Cd", "Cd", "Cd", "S", "S", "S", "S", "Cd", "Cd", "Cd", "Cd", "S", "S", "S", "S", "Cd", "Y", "Cd", "S", "Y", "S", "S", "S", "Y", "Cd", "Cu", "S", "Cu", "Cd", "S", "Y", "Cu", "Cu", "Cu", "Cu", "Cu", "Cu", "Y", "Y", "Cu", "Cu", "Cu", "Cu", "Y", "Y", "Cu", "Cu", "Cu", "Cu", "Y", "Y", "Cu", "Cu", "Cu", "Cu", "Y", "Y"], "cartesian_positions_angstrom": [[5.302, 6.028, -15.608], [4.549, 3.615, -15.382], [-1.494, 7.004, -15.617], [0.444, 8.335, -15.634], [-0.207, 4.987, -15.53], [2.787, 5.483, -15.281], [-2.143, 4.121, -14.254], [-3.544, 6.712, -13.869], [1.79, 7.269, -13.964], [0.934, 2.209, -13.503], [-0.607, 8.745, -13.032], [4.336, 5.246, -12.842], [0.215, 4.907, -12.755], [1.119, 10.197, -11.522], [-1.562, 6.67, -11.565], [2.797, 7.979, -11.231], [2.23, 5.264, -11.078], [-1.023, 3.294, -10.935], [-0.313, 7.186, -9.189], [2.086, 10.817, -9.057], [1.992, 3.781, -8.986], [2.085, 8.259, -8.478], [-1.863, 3.39, -8.479], [1.968, 1.338, -8.197], [4.207, 4.591, -7.984], [-0.012, 4.986, -7.985], [2.085, 8.427, -5.5], [-2.085, 8.427, -5.5], [4.17, 4.816, -5.5], [0.0, 4.816, -5.5], [-2.085, 3.612, -4.666], [0.0, 7.223, -4.666], [0.0, 0.0, -4.666], [2.085, 3.612, -4.666], [-2.085, 3.612, -2.112], [0.0, 7.223, -2.112], [0.0, 0.0, -2.112], [2.085, 3.612, -2.112], [2.085, 8.427, -1.277], [-2.085, 8.427, -1.277], [4.17, 4.816, -1.277], [0.0, 4.816, -1.277], [2.085, 8.427, 1.277], [-2.085, 8.427, 1.277], [4.17, 4.816, 1.277], [0.0, 4.816, 1.277], [-2.085, 3.612, 2.112], [0.0, 7.223, 2.112], [0.0, 0.0, 2.112], [2.085, 3.612, 2.112], [-2.085, 3.612, 4.666], [0.0, 7.223, 4.666], [0.0, 0.0, 4.666], [2.085, 3.612, 4.666], [2.085, 8.427, 5.5], [-2.085, 8.427, 5.5], [4.17, 4.816, 5.5], [0.0, 4.816, 5.5], [-2.017, 8.426, 8.001], [-0.161, 4.894, 8.02], [2.114, 8.318, 8.041], [4.216, 4.793, 8.059], [1.998, 3.642, 8.593], [-4.061, 7.173, 8.888], [-0.004, 7.267, 8.948], [4.166, 7.15, 9.159], [1.588, 4.449, 10.924], [-3.698, 7.277, 11.534], [0.734, 6.908, 11.518], [4.086, 3.694, 11.629], [3.941, 6.396, 11.858], [0.285, 2.686, 12.446], [-1.334, 7.61, 12.744], [2.541, 8.496, 12.712], [2.719, 2.903, 13.772], [-1.153, 6.069, 14.803], [-0.378, 3.311, 14.704], [3.518, 5.513, 14.51], [1.28, 5.188, 15.31], [0.459, 0.742, 15.52], [0.296, 9.172, 15.552], [2.637, 7.842, 15.425], [1.3, 3.094, 16.464], [0.29, 6.993, 16.836], [4.647, 5.695, 16.686], [-2.473, 6.481, 17.24], [-1.432, 8.609, 17.041], [2.291, 5.38, 17.487], [0.882, 10.083, 17.994], [-0.535, 4.537, 17.776], [1.725, 7.333, 18.724], [0.528, 1.585, 18.332], [2.269, 3.312, 18.78], [3.328, 8.965, 19.348], [-1.082, 7.539, 19.739], [4.07, 5.75, 19.729], [2.178, 10.955, 20.346], [1.132, 5.388, 20.139], [-1.175, 4.704, 20.915], [3.864, 2.983, 20.701], [1.96, 7.892, 21.675], [1.007, 2.778, 21.303], [2.645, 5.077, 22.114], [-2.449, 6.563, 22.049], [-0.858, 8.707, 22.62], [4.53, 6.684, 22.835], [-0.196, 5.41, 23.646], [5.26, 3.817, 22.968]]}, "structure_relaxed_in_r2scan": {"lattice_angstrom": [[6.256, 3.612, 0.0], [-4.17, 7.223, 0.0], [-2.094, 2.748, 39.706]], "species": ["Cu", "Cu", "Cu", "Cu", "Cu", "Cu", "Cu", "Y", "Cu", "S", "Y", "Y", "Y", "S", "S", "Y", "S", "S", "Cd", "Cd", "Cd", "S", "Cd", "S", "S", "S", "Cd", "Cd", "Cd", "Cd", "S", "S", "S", "S", "Cd", "Cd", "Cd", "Cd", "S", "S", "S", "S", "Cd", "Cd", "Cd", "Cd", "S", "S", "S", "S", "Cd", "Cd", "Cd", "Cd", "S", "S", "S", "S", "Cd", "Cd", "Cd", "Cd", "S", "S", "S", "S", "Cd", "Y", "Cd", "S", "Y", "S", "S", "S", "Y", "Cd", "Cu", "S", "Cu", "Cd", "S", "Y", "Cu", "Cu", "Cu", "Cu", "Cu", "Cu", "Y", "Y", "Cu", "Cu", "Cu", "Cu", "Y", "Y", "Cu", "Cu", "Cu", "Cu", "Y", "Y", "Cu", "Cu", "Cu", "Cu", "Y", "Y"], "cartesian_positions_angstrom": [[5.308, 6.006, -15.585], [4.54, 3.615, -15.372], [-1.464, 6.917, -15.579], [0.415, 8.351, -15.591], [-0.277, 4.876, -15.579], [2.819, 5.491, -15.233], [-2.152, 4.141, -14.21], [-3.537, 6.751, -13.864], [1.772, 7.295, -13.933], [0.928, 2.208, -13.483], [-0.621, 8.764, -13.003], [4.402, 5.269, -12.806], [0.238, 4.967, -12.812], [1.128, 10.19, -11.485], [-1.571, 6.66, -11.546], [2.785, 7.955, -11.281], [2.25, 5.224, -11.082], [-0.979, 3.329, -10.924], [-0.305, 7.195, -9.215], [2.083, 10.798, -9.052], [1.977, 3.77, -9.002], [2.079, 8.25, -8.428], [-1.872, 3.399, -8.519], [1.958, 1.332, -8.161], [4.202, 4.595, -7.964], [-0.014, 4.987, -7.96], [2.085, 8.427, -5.5], [-2.085, 8.427, -5.5], [4.17, 4.816, -5.5], [0.0, 4.816, -5.5], [-2.085, 3.612, -4.666], [0.0, 7.223, -4.666], [0.0, 0.0, -4.666], [2.085, 3.612, -4.666], [-2.085, 3.612, -2.112], [0.0, 7.223, -2.112], [0.0, 0.0, -2.112], [2.085, 3.612, -2.112], [2.085, 8.427, -1.277], [-2.085, 8.427, -1.277], [4.17, 4.816, -1.277], [0.0, 4.816, -1.277], [2.085, 8.427, 1.277], [-2.085, 8.427, 1.277], [4.17, 4.816, 1.277], [0.0, 4.816, 1.277], [-2.085, 3.612, 2.112], [0.0, 7.223, 2.112], [0.0, 0.0, 2.112], [2.085, 3.612, 2.112], [-2.085, 3.612, 4.666], [0.0, 7.223, 4.666], [0.0, 0.0, 4.666], [2.085, 3.612, 4.666], [2.085, 8.427, 5.5], [-2.085, 8.427, 5.5], [4.17, 4.816, 5.5], [0.0, 4.816, 5.5], [-2.021, 8.432, 8.031], [-0.152, 4.882, 8.038], [2.143, 8.317, 8.069], [4.227, 4.8, 8.089], [2.005, 3.645, 8.58], [-4.056, 7.17, 8.89], [0.007, 7.266, 8.908], [4.181, 7.149, 9.14], [1.556, 4.457, 10.935], [-3.751, 7.292, 11.576], [0.696, 6.942, 11.511], [4.039, 3.696, 11.618], [3.928, 6.39, 11.929], [0.266, 2.714, 12.424], [-1.371, 7.612, 12.734], [2.509, 8.493, 12.686], [2.694, 2.9, 13.825], [-1.172, 6.061, 14.836], [-0.371, 3.329, 14.724], [3.472, 5.498, 14.482], [1.251, 5.176, 15.35], [0.426, 0.734, 15.536], [0.362, 9.214, 15.507], [2.636, 7.811, 15.472], [1.285, 3.057, 16.486], [0.297, 6.979, 16.849], [4.634, 5.694, 16.715], [-2.481, 6.514, 17.269], [-1.39, 8.605, 17.006], [2.31, 5.313, 17.502], [0.869, 10.03, 18.017], [-0.535, 4.547, 17.785], [1.749, 7.29, 18.715], [0.545, 1.526, 18.346], [2.267, 3.252, 18.784], [3.345, 8.941, 19.316], [-1.081, 7.547, 19.737], [4.104, 5.686, 19.749], [2.17, 10.938, 20.351], [1.146, 5.374, 20.156], [-1.186, 4.685, 20.895], [3.862, 2.957, 20.723], [2.009, 7.911, 21.652], [1.026, 2.806, 21.384], [2.641, 5.115, 22.128], [-2.462, 6.579, 22.009], [-0.815, 8.64, 22.63], [4.56, 6.724, 22.846], [-0.214, 5.522, 23.607], [5.213, 3.806, 23.008]]}}, {"contact_face": "(010)", "contact_strains_percent": [-0.2, -2.3], "area_angstrom2": 60.2, "formula": "Cd28Cu32S34Y22", "electron_barrier_eV": 0.53, "hole_barrier_eV": 1.63, "interface_energy_J_per_m2": -1.95, "rough_electron_barrier_at_the_opposite_face_eV": -1.31, "depth_of_the_deepest_atom_whose_bonding_differs_from_the_bulks_angstrom": 7.6, "k_mesh": [4, 4, 1], "largest_force_eV_per_angstrom": 0.066, "relaxation_settled": true, "thickest_mixed_layer_angstrom": 3.9, "contact_atoms": 54, "contact_atoms_over_3.6_angstrom_from_the_semiconductors": 30, "structure_from_the_learned_potential": {"lattice_angstrom": [[8.341, 0.0, 0.0], [4.17, 7.223, 0.0], [-5.817, -3.079, 42.317]], "species": ["Cu", "Cu", "Cu", "Cu", "Cu", "Cu", "Cu", "Cu", "S", "Y", "Y", "Y", "Y", "S", "S", "S", "S", "Y", "Cd", "Cd", "Cd", "S", "S", "S", "S", "Cd", "Cd", "Cd", "Cd", "Cd", "S", "S", "S", "S", "Cd", "Cd", "Cd", "Cd", "S", "S", "S", "S", "Cd", "Cd", "Cd", "Cd", "S", "S", "S", "S", "Cd", "Cd", "Cd", "Cd", "S", "S", "S", "S", "Cd", "Cd", "Cd", "Cd", "S", "S", "S", "S", "Cd", "Cd", "Cd", "Cd", "Y", "S", "Y", "S", "S", "S", "Y", "Y", "Y", "S", "Cu", "Cu", "Cu", "Cu", "Cu", "Cu", "Cu", "Cu", "Y", "Y", "Y", "Y", "Cu", "Cu", "Cu", "Cu", "Cu", "Cu", "Cu", "Cu", "Y", "Y", "Y", "Y", "Cu", "Cu", "Cu", "Cu", "Cu", "Cu", "Cu", "Cu", "Y", "Y", "Y", "Y"], "cartesian_positions_angstrom": [[10.631, 6.124, -16.225], [8.461, 7.044, -15.392], [4.393, 7.07, -15.469], [6.393, 5.796, -15.036], [4.279, 2.212, -14.9], [2.197, 3.445, -14.936], [8.445, 2.198, -14.863], [6.37, 3.424, -14.836], [10.313, 5.579, -14.103], [2.154, 0.892, -13.254], [6.343, 0.887, -13.206], [4.307, 4.631, -13.082], [8.262, 4.448, -12.892], [4.28, 7.057, -11.702], [8.336, 6.964, -11.6], [2.259, 3.249, -11.508], [6.152, 3.243, -11.45], [4.172, 1.878, -10.234], [4.208, 7.254, -9.216], [10.387, 3.853, -9.022], [6.285, 3.811, -8.909], [6.24, 1.255, -8.219], [2.14, 1.295, -8.218], [4.162, 4.91, -8.112], [8.353, 4.758, -8.039], [4.175, -0.052, -7.586], [6.256, 1.204, -5.5], [8.341, 4.816, -5.5], [2.085, 1.204, -5.5], [4.17, 4.816, -5.5], [0.0, 0.0, -4.666], [10.426, 3.612, -4.666], [8.341, 7.223, -4.666], [6.256, 3.612, -4.666], [0.0, 0.0, -2.112], [10.426, 3.612, -2.112], [8.341, 7.223, -2.112], [6.256, 3.612, -2.112], [6.256, 1.204, -1.277], [8.341, 4.816, -1.277], [2.085, 1.204, -1.277], [4.17, 4.816, -1.277], [6.256, 1.204, 1.277], [8.341, 4.816, 1.277], [2.085, 1.204, 1.277], [4.17, 4.816, 1.277], [0.0, 0.0, 2.112], [10.426, 3.612, 2.112], [8.341, 7.223, 2.112], [6.256, 3.612, 2.112], [0.0, 0.0, 4.666], [10.426, 3.612, 4.666], [8.341, 7.223, 4.666], [6.256, 3.612, 4.666], [6.256, 1.204, 5.5], [8.341, 4.816, 5.5], [2.085, 1.204, 5.5], [4.17, 4.816, 5.5], [2.016, 1.236, 8.0], [4.247, 4.785, 8.036], [8.325, 4.742, 8.035], [6.299, 1.286, 8.072], [8.341, 7.229, 8.592], [2.125, 3.617, 8.858], [6.272, 3.623, 9.078], [12.498, 7.203, 9.078], [3.309, 0.035, 10.941], [2.065, 2.724, 11.362], [5.049, 3.856, 11.643], [8.18, 4.498, 11.692], [12.139, 6.927, 11.753], [5.88, 1.255, 12.207], [7.994, 6.942, 13.894], [10.635, 5.793, 13.973], [0.989, 0.472, 13.998], [7.36, 4.254, 14.591], [9.908, 3.211, 14.581], [6.767, 1.52, 14.808], [4.757, 4.983, 14.905], [4.097, 2.288, 14.935], [10.881, 6.221, 16.383], [0.644, 0.369, 16.397], [4.701, 0.412, 16.612], [6.893, 6.239, 16.636], [6.878, 3.878, 17.069], [4.78, 2.76, 17.234], [8.932, 2.691, 17.297], [2.661, 3.916, 17.295], [8.979, 5.439, 18.497], [4.729, 5.441, 18.483], [2.621, 1.176, 18.498], [6.892, 1.149, 18.454], [8.944, 2.667, 19.921], [4.754, 2.652, 19.754], [6.868, 3.915, 19.704], [2.677, 3.924, 19.91], [11.014, 6.287, 20.645], [6.86, 6.262, 20.586], [4.758, 0.298, 20.594], [0.603, 0.293, 20.626], [2.697, 1.799, 21.958], [6.834, 1.817, 21.898], [8.915, 4.784, 22.008], [4.788, 4.783, 21.917], [6.842, 6.303, 23.362], [11.04, 6.274, 23.33], [0.592, 0.355, 23.275], [4.778, 0.253, 23.307], [4.776, 2.608, 23.814], [8.948, 2.71, 24.002], [2.758, 3.912, 24.209], [6.79, 3.918, 24.176], [8.952, 5.369, 25.509], [4.762, 5.636, 25.387], [2.621, 1.302, 25.504], [6.92, 1.269, 25.426]]}, "structure_relaxed_in_r2scan": {"lattice_angstrom": [[8.341, 0.0, 0.0], [4.17, 7.223, 0.0], [-5.817, -3.069, 42.391]], "species": ["Cu", "Cu", "Cu", "Cu", "Cu", "Cu", "Cu", "Cu", "S", "Y", "Y", "Y", "Y", "S", "S", "S", "S", "Y", "Cd", "Cd", "Cd", "S", "S", "S", "S", "Cd", "Cd", "Cd", "Cd", "Cd", "S", "S", "S", "S", "Cd", "Cd", "Cd", "Cd", "S", "S", "S", "S", "Cd", "Cd", "Cd", "Cd", "S", "S", "S", "S", "Cd", "Cd", "Cd", "Cd", "S", "S", "S", "S", "Cd", "Cd", "Cd", "Cd", "S", "S", "S", "S", "Cd", "Cd", "Cd", "Cd", "Y", "S", "Y", "S", "S", "S", "Y", "Y", "Y", "S", "Cu", "Cu", "Cu", "Cu", "Cu", "Cu", "Cu", "Cu", "Y", "Y", "Y", "Y", "Cu", "Cu", "Cu", "Cu", "Cu", "Cu", "Cu", "Cu", "Y", "Y", "Y", "Y", "Cu", "Cu", "Cu", "Cu", "Cu", "Cu", "Cu", "Cu", "Y", "Y", "Y", "Y"], "cartesian_positions_angstrom": [[10.626, 6.145, -16.288], [8.471, 7.03, -15.413], [4.372, 7.054, -15.472], [6.394, 5.795, -15.041], [4.299, 2.202, -14.923], [2.205, 3.4, -14.959], [8.435, 2.191, -14.892], [6.374, 3.428, -14.885], [10.351, 5.556, -14.195], [2.131, 0.854, -13.275], [6.326, 0.852, -13.229], [4.315, 4.62, -13.101], [8.272, 4.462, -12.95], [4.251, 7.028, -11.7], [8.35, 6.951, -11.604], [2.274, 3.252, -11.542], [6.165, 3.232, -11.469], [4.173, 1.876, -10.266], [4.201, 7.291, -9.21], [10.38, 3.89, -9.066], [6.274, 3.838, -8.95], [6.233, 1.278, -8.215], [2.114, 1.341, -8.226], [4.154, 4.934, -8.102], [8.342, 4.746, -8.032], [4.152, -0.047, -7.614], [6.256, 1.204, -5.5], [8.341, 4.816, -5.5], [2.085, 1.204, -5.5], [4.17, 4.816, -5.5], [0.0, 0.0, -4.666], [10.426, 3.612, -4.666], [8.341, 7.223, -4.666], [6.256, 3.612, -4.666], [0.0, 0.0, -2.112], [10.426, 3.612, -2.112], [8.341, 7.223, -2.112], [6.256, 3.612, -2.112], [6.256, 1.204, -1.277], [8.341, 4.816, -1.277], [2.085, 1.204, -1.277], [4.17, 4.816, -1.277], [6.256, 1.204, 1.277], [8.341, 4.816, 1.277], [2.085, 1.204, 1.277], [4.17, 4.816, 1.277], [0.0, 0.0, 2.112], [10.426, 3.612, 2.112], [8.341, 7.223, 2.112], [6.256, 3.612, 2.112], [0.0, 0.0, 4.666], [10.426, 3.612, 4.666], [8.341, 7.223, 4.666], [6.256, 3.612, 4.666], [6.256, 1.204, 5.5], [8.341, 4.816, 5.5], [2.085, 1.204, 5.5], [4.17, 4.816, 5.5], [2.008, 1.223, 8.023], [4.222, 4.782, 8.059], [8.308, 4.733, 8.05], [6.295, 1.269, 8.101], [8.332, 7.213, 8.593], [2.102, 3.611, 8.835], [6.253, 3.612, 9.05], [12.499, 7.186, 9.072], [3.324, 0.035, 10.974], [2.097, 2.707, 11.379], [5.024, 3.765, 11.638], [8.17, 4.434, 11.716], [12.227, 6.952, 11.799], [5.931, 1.248, 12.183], [8.007, 6.954, 13.942], [10.666, 5.782, 13.981], [1.02, 0.504, 14.047], [7.373, 4.277, 14.59], [9.918, 3.203, 14.684], [6.771, 1.54, 14.812], [4.764, 4.954, 14.943], [4.128, 2.281, 14.907], [10.879, 6.224, 16.364], [0.621, 0.387, 16.397], [4.68, 0.411, 16.611], [6.879, 6.249, 16.631], [6.849, 3.886, 17.05], [4.758, 2.769, 17.18], [8.907, 2.719, 17.335], [2.653, 3.919, 17.334], [8.969, 5.454, 18.491], [4.737, 5.446, 18.487], [2.605, 1.183, 18.491], [6.876, 1.144, 18.455], [8.946, 2.683, 19.954], [4.745, 2.674, 19.746], [6.874, 3.915, 19.719], [2.668, 3.934, 19.932], [11.018, 6.316, 20.616], [6.862, 6.271, 20.579], [4.754, 0.302, 20.584], [0.599, 0.294, 20.599], [2.712, 1.793, 21.972], [6.827, 1.837, 21.891], [8.931, 4.798, 22.031], [4.778, 4.795, 21.906], [6.852, 6.321, 23.356], [11.038, 6.301, 23.33], [0.585, 0.351, 23.241], [4.775, 0.256, 23.353], [4.785, 2.628, 23.819], [8.956, 2.714, 24.002], [2.739, 3.926, 24.221], [6.788, 3.928, 24.186], [8.94, 5.355, 25.545], [4.781, 5.649, 25.35], [2.63, 1.293, 25.509], [6.937, 1.291, 25.422]]}}, {"contact_face": "(101)", "contact_strains_percent": [5.3, -0.7], "area_angstrom2": 60.2, "formula": "Cd28Cu24S34Y17", "electron_barrier_eV": 0.21, "hole_barrier_eV": 1.95, "interface_energy_J_per_m2": -1.95, "rough_electron_barrier_at_the_opposite_face_eV": -0.54, "k_mesh": [4, 4, 1], "largest_force_eV_per_angstrom": 0.056, "relaxation_settled": true, "thickest_mixed_layer_angstrom": 3.0, "contact_atoms": 41, "contact_atoms_over_3.6_angstrom_from_the_semiconductors": 24, "structure_from_the_learned_potential": {"lattice_angstrom": [[6.256, 3.612, 0.0], [-4.17, 7.223, 0.0], [-2.135, -2.484, 39.361]], "species": ["Cu", "Cu", "Cu", "Cu", "Cu", "Cu", "Cu", "Cu", "Y", "Y", "Y", "Y", "S", "S", "S", "S", "S", "Cd", "Y", "Cd", "Cd", "S", "S", "S", "S", "Cd", "Cd", "Cd", "Cd", "Cd", "S", "S", "S", "S", "Cd", "Cd", "Cd", "Cd", "S", "S", "S", "S", "Cd", "Cd", "Cd", "Cd", "S", "S", "S", "S", "Cd", "Cd", "Cd", "Cd", "S", "S", "S", "S", "Cd", "Cd", "Cd", "Cd", "S", "S", "S", "S", "Cd", "Cd", "Cd", "Cd", "S", "S", "S", "S", "S", "Y", "Y", "Y", "Y", "Cu", "Cu", "Cu", "Cu", "Cu", "Cu", "Cu", "Cu", "Y", "Y", "Y", "Y", "Cu", "Cu", "Cu", "Cu", "Cu", "Cu", "Cu", "Cu", "Y", "Y", "Y", "Y"], "cartesian_positions_angstrom": [[3.996, 7.434, -16.112], [0.21, 5.271, -16.073], [5.384, 3.413, -16.074], [3.006, 2.021, -16.038], [1.81, 3.801, -14.992], [4.438, 5.322, -15.004], [2.71, 9.128, -14.961], [-0.599, 7.227, -14.87], [1.007, 0.983, -13.667], [-1.033, 4.511, -13.527], [2.022, 6.445, -13.632], [4.179, 2.728, -13.239], [1.513, 3.649, -12.742], [4.737, 5.49, -12.748], [2.657, 9.096, -12.69], [-0.548, 7.158, -12.465], [4.148, 2.817, -10.499], [2.819, 5.806, -10.701], [0.102, 7.454, -9.758], [6.044, 3.618, -8.877], [2.175, 3.408, -8.784], [0.176, 4.968, -8.258], [-2.122, 8.162, -8.195], [1.982, 8.417, -8.046], [4.123, 5.01, -7.969], [-2.008, 3.861, -8.353], [2.085, 8.427, -5.5], [-2.085, 8.427, -5.5], [4.17, 4.816, -5.5], [0.0, 4.816, -5.5], [-2.085, 3.612, -4.666], [0.0, 7.223, -4.666], [0.0, 0.0, -4.666], [2.085, 3.612, -4.666], [-2.085, 3.612, -2.112], [0.0, 7.223, -2.112], [0.0, 0.0, -2.112], [2.085, 3.612, -2.112], [2.085, 8.427, -1.277], [-2.085, 8.427, -1.277], [4.17, 4.816, -1.277], [0.0, 4.816, -1.277], [2.085, 8.427, 1.277], [-2.085, 8.427, 1.277], [4.17, 4.816, 1.277], [0.0, 4.816, 1.277], [-2.085, 3.612, 2.112], [0.0, 7.223, 2.112], [0.0, 0.0, 2.112], [2.085, 3.612, 2.112], [-2.085, 3.612, 4.666], [0.0, 7.223, 4.666], [0.0, 0.0, 4.666], [2.085, 3.612, 4.666], [2.085, 8.427, 5.5], [-2.085, 8.427, 5.5], [4.17, 4.816, 5.5], [0.0, 4.816, 5.5], [4.205, 4.761, 8.003], [-0.086, 4.909, 8.034], [2.07, 1.297, 8.049], [2.114, 8.315, 8.063], [2.126, 10.748, 8.77], [2.044, 3.723, 8.844], [-0.048, 7.289, 8.996], [4.211, 7.133, 9.001], [5.528, 3.8, 11.204], [2.888, 3.466, 11.259], [-1.052, 6.906, 11.356], [-1.299, 4.19, 11.368], [1.347, 1.515, 11.79], [-1.415, 2.618, 13.788], [1.782, 4.438, 13.822], [-0.164, 7.912, 13.808], [-3.475, 6.066, 13.869], [1.269, 1.612, 14.485], [4.354, 3.509, 14.422], [-0.85, 5.304, 14.432], [2.327, 7.027, 14.841], [-1.055, 2.802, 16.097], [1.408, 4.216, 16.11], [-0.221, 8.176, 16.09], [2.561, 9.782, 16.119], [3.156, 2.936, 17.169], [5.425, 4.266, 17.176], [0.258, 6.07, 17.18], [-2.083, 4.72, 17.186], [-2.17, 7.553, 18.233], [3.08, 5.703, 18.25], [0.193, 3.469, 18.602], [1.249, 8.848, 18.564], [-2.212, 4.841, 19.634], [3.012, 3.028, 19.622], [5.43, 4.419, 19.628], [0.206, 6.235, 19.628], [-0.846, 8.102, 20.826], [4.326, 6.295, 20.834], [1.935, 4.918, 20.81], [-3.293, 6.691, 20.847], [0.91, 2.213, 21.904], [1.956, 7.663, 22.036], [-0.915, 5.387, 22.195], [4.288, 3.61, 22.203]]}, "structure_relaxed_in_r2scan": {"lattice_angstrom": [[6.256, 3.612, 0.0], [-4.17, 7.223, 0.0], [-2.144, -2.478, 39.324]], "species": ["Cu", "Cu", "Cu", "Cu", "Cu", "Cu", "Cu", "Cu", "Y", "Y", "Y", "Y", "S", "S", "S", "S", "S", "Cd", "Y", "Cd", "Cd", "S", "S", "S", "S", "Cd", "Cd", "Cd", "Cd", "Cd", "S", "S", "S", "S", "Cd", "Cd", "Cd", "Cd", "S", "S", "S", "S", "Cd", "Cd", "Cd", "Cd", "S", "S", "S", "S", "Cd", "Cd", "Cd", "Cd", "S", "S", "S", "S", "Cd", "Cd", "Cd", "Cd", "S", "S", "S", "S", "Cd", "Cd", "Cd", "Cd", "S", "S", "S", "S", "S", "Y", "Y", "Y", "Y", "Cu", "Cu", "Cu", "Cu", "Cu", "Cu", "Cu", "Cu", "Y", "Y", "Y", "Y", "Cu", "Cu", "Cu", "Cu", "Cu", "Cu", "Cu", "Cu", "Y", "Y", "Y", "Y"], "cartesian_positions_angstrom": [[4.035, 7.405, -16.08], [0.226, 5.226, -16.046], [5.431, 3.4, -16.04], [3.022, 2.003, -15.992], [1.908, 3.83, -14.951], [4.372, 5.249, -14.999], [2.874, 9.191, -14.97], [-0.691, 7.138, -14.9], [1.021, 1.044, -13.742], [-1.015, 4.545, -13.464], [2.001, 6.53, -13.733], [4.212, 2.728, -13.236], [1.532, 3.766, -12.669], [4.78, 5.525, -12.753], [2.667, 9.124, -12.683], [-0.513, 7.177, -12.457], [4.15, 2.853, -10.507], [2.896, 5.672, -10.801], [0.124, 7.474, -9.735], [6.023, 3.609, -8.836], [2.14, 3.46, -8.797], [0.063, 4.934, -8.263], [-2.131, 8.197, -8.183], [1.984, 8.414, -8.009], [4.1, 4.984, -7.918], [-2.11, 3.773, -8.848], [2.085, 8.427, -5.5], [-2.085, 8.427, -5.5], [4.17, 4.816, -5.5], [0.0, 4.816, -5.5], [-2.085, 3.612, -4.666], [0.0, 7.223, -4.666], [0.0, 0.0, -4.666], [2.085, 3.612, -4.666], [-2.085, 3.612, -2.112], [0.0, 7.223, -2.112], [0.0, 0.0, -2.112], [2.085, 3.612, -2.112], [2.085, 8.427, -1.277], [-2.085, 8.427, -1.277], [4.17, 4.816, -1.277], [0.0, 4.816, -1.277], [2.085, 8.427, 1.277], [-2.085, 8.427, 1.277], [4.17, 4.816, 1.277], [0.0, 4.816, 1.277], [-2.085, 3.612, 2.112], [0.0, 7.223, 2.112], [0.0, 0.0, 2.112], [2.085, 3.612, 2.112], [-2.085, 3.612, 4.666], [0.0, 7.223, 4.666], [0.0, 0.0, 4.666], [2.085, 3.612, 4.666], [2.085, 8.427, 5.5], [-2.085, 8.427, 5.5], [4.17, 4.816, 5.5], [0.0, 4.816, 5.5], [4.187, 4.785, 8.024], [-0.085, 4.913, 8.054], [2.065, 1.307, 8.073], [2.106, 8.338, 8.087], [2.106, 10.773, 8.761], [2.037, 3.731, 8.859], [-0.056, 7.292, 8.981], [4.207, 7.152, 8.999], [5.529, 3.794, 11.237], [2.861, 3.466, 11.31], [-1.058, 6.892, 11.384], [-1.224, 4.144, 11.394], [1.337, 1.509, 11.817], [-1.446, 2.641, 13.754], [1.761, 4.472, 13.773], [-0.183, 7.93, 13.834], [-3.479, 6.065, 13.869], [1.284, 1.589, 14.579], [4.331, 3.534, 14.451], [-0.869, 5.333, 14.422], [2.327, 7.016, 14.868], [-1.06, 2.836, 16.064], [1.391, 4.239, 16.074], [-0.13, 8.223, 16.122], [2.475, 9.733, 16.126], [3.103, 2.93, 17.144], [5.462, 4.309, 17.142], [0.269, 6.074, 17.165], [-2.1, 4.716, 17.167], [-2.155, 7.519, 18.224], [3.082, 5.703, 18.24], [0.219, 3.431, 18.534], [1.248, 8.865, 18.564], [-2.184, 4.824, 19.633], [3.023, 3.017, 19.62], [5.44, 4.408, 19.618], [0.215, 6.201, 19.623], [-0.848, 8.072, 20.805], [4.356, 6.27, 20.811], [1.942, 4.883, 20.79], [-3.264, 6.682, 20.837], [0.919, 2.203, 21.881], [1.979, 7.636, 21.959], [-0.896, 5.382, 22.186], [4.323, 3.571, 22.19]]}}, {"contact_face": "(011)", "contact_strains_percent": [6.7, -0.5], "area_angstrom2": 90.4, "formula": "Cd41Cu37S50Y24", "electron_barrier_eV": 0.42, "hole_barrier_eV": 1.75, "interface_energy_J_per_m2": -1.81, "rough_electron_barrier_at_the_opposite_face_eV": -0.76, "depth_of_the_deepest_atom_whose_bonding_differs_from_the_bulks_angstrom": 4.1, "k_mesh": [4, 4, 1], "largest_force_eV_per_angstrom": 0.098, "relaxation_settled": true, "thickest_mixed_layer_angstrom": 4.6, "contact_atoms": 61, "contact_atoms_over_3.6_angstrom_from_the_semiconductors": 25, "structure_from_the_learned_potential": {"lattice_angstrom": [[-4.17, 7.223, 0.0], [-8.341, -7.223, 0.0], [1.363, 0.029, 37.715]], "species": ["Cu", "Cu", "Cu", "Cu", "Cu", "Cu", "Cu", "Y", "Cu", "Y", "Y", "Y", "Cd", "S", "S", "Y", "S", "Cu", "Y", "S", "S", "S", "Y", "Y", "Cd", "S", "S", "Cd", "S", "Cd", "S", "S", "S", "Cd", "Cd", "Cd", "Cd", "Cd", "Cd", "Cd", "S", "S", "S", "S", "S", "S", "Cd", "Cd", "Cd", "Cd", "Cd", "Cd", "S", "S", "S", "S", "S", "S", "Cd", "Cd", "Cd", "Cd", "Cd", "Cd", "S", "S", "S", "S", "S", "S", "Cd", "Cd", "Cd", "Cd", "Cd", "Cd", "S", "S", "S", "S", "S", "S", "Cd", "Cd", "Cd", "Cd", "Cd", "Cd", "S", "S", "S", "S", "S", "S", "Cu", "Cd", "Cd", "Cd", "Cd", "Y", "S", "S", "Cd", "Cd", "S", "S", "Y", "Y", "S", "Y", "Cu", "S", "Y", "S", "S", "Cu", "Y", "Y", "Y", "Cu", "Cu", "Cu", "Cu", "Cu", "Cu", "Cu", "Cu", "Cu", "Cu", "Cu", "Cu", "Cu", "Cu", "Cu", "Cu", "Cu", "Y", "Y", "Y", "Y", "Y", "Y", "Y", "Y", "Cu", "Cu", "Cu", "Cu", "Cu", "Cu", "Cu", "Cu"], "cartesian_positions_angstrom": [[-4.592, -1.853, -15.787], [-7.886, -3.585, -14.19], [-7.938, 1.681, -13.928], [-11.977, -1.717, -13.956], [-10.388, -3.484, -13.932], [-6.155, -0.07, -13.456], [-6.369, -5.529, -13.898], [-9.032, -0.911, -13.483], [-1.742, -1.638, -12.907], [-4.844, 2.85, -13.478], [-9.222, -5.915, -13.019], [-4.842, -3.028, -13.02], [-3.603, -0.132, -14.06], [-7.505, -4.179, -11.808], [-3.232, 2.345, -11.149], [-11.712, -2.17, -11.211], [-6.588, 3.886, -11.425], [-9.736, 1.73, -11.666], [-7.134, 1.263, -11.083], [-9.582, -0.487, -10.885], [-5.824, -1.181, -11.214], [-9.356, -7.546, -10.901], [-3.557, -0.233, -10.084], [-6.166, -3.413, -9.564], [-1.991, 3.249, -8.737], [-4.008, 4.769, -8.172], [-6.304, 1.129, -8.352], [-8.604, -0.136, -8.433], [-8.308, -2.607, -8.071], [-8.294, -7.121, -8.553], [-2.262, 0.939, -7.957], [-10.484, 1.485, -8.01], [-4.139, -2.235, -8.165], [-6.246, 3.651, -8.713], [-10.426, 1.204, -5.5], [-4.17, -2.408, -5.5], [-8.341, -2.408, -5.5], [-6.256, 1.204, -5.5], [-4.17, 4.816, -5.5], [-2.085, 1.204, -5.5], [-8.341, 0.0, -4.666], [-6.256, 3.612, -4.666], [-6.256, -3.612, -4.666], [-4.17, 0.0, -4.666], [-2.085, 3.612, -4.666], [0.0, 0.0, -4.666], [-8.341, 0.0, -2.112], [-6.256, 3.612, -2.112], [-6.256, -3.612, -2.112], [-4.17, 0.0, -2.112], [-2.085, 3.612, -2.112], [0.0, 0.0, -2.112], [-10.426, 1.204, -1.277], [-4.17, -2.408, -1.277], [-8.341, -2.408, -1.277], [-6.256, 1.204, -1.277], [-4.17, 4.816, -1.277], [-2.085, 1.204, -1.277], [-10.426, 1.204, 1.277], [-4.17, -2.408, 1.277], [-8.341, -2.408, 1.277], [-6.256, 1.204, 1.277], [-4.17, 4.816, 1.277], [-2.085, 1.204, 1.277], [-8.341, 0.0, 2.112], [-6.256, 3.612, 2.112], [-6.256, -3.612, 2.112], [-4.17, 0.0, 2.112], [-2.085, 3.612, 2.112], [0.0, 0.0, 2.112], [-8.341, 0.0, 4.666], [-6.256, 3.612, 4.666], [-6.256, -3.612, 4.666], [-4.17, 0.0, 4.666], [-2.085, 3.612, 4.666], [0.0, 0.0, 4.666], [-10.426, 1.204, 5.5], [-4.17, -2.408, 5.5], [-8.341, -2.408, 5.5], [-6.256, 1.204, 5.5], [-4.17, 4.816, 5.5], [-2.085, 1.204, 5.5], [-4.213, 4.722, 8.014], [-6.295, 1.284, 8.004], [-4.105, -2.373, 8.023], [-8.329, -2.413, 8.043], [-2.068, 1.227, 8.038], [-10.554, 1.232, 8.07], [-4.207, 0.064, 8.753], [-8.383, 0.037, 8.78], [-4.234, 7.126, 8.847], [-10.409, -3.597, 8.933], [-6.274, 3.601, 9.027], [-6.183, -3.568, 9.043], [-0.722, -0.019, 10.992], [-4.957, -0.539, 11.124], [-7.716, -0.505, 11.143], [-2.791, 4.144, 11.322], [-5.521, 3.493, 11.564], [-5.633, -3.937, 11.684], [-2.512, -1.112, 11.944], [-7.556, -5.68, 11.798], [-10.246, -0.682, 12.364], [-2.548, 1.499, 12.4], [-7.55, 2.289, 12.712], [-5.666, -2.452, 13.954], [-7.352, -0.106, 14.2], [-3.443, 3.53, 14.447], [-4.782, 1.049, 14.621], [-8.332, -5.58, 14.311], [-8.335, 3.03, 14.829], [-4.4, 6.107, 14.717], [-3.086, -1.22, 14.649], [-9.895, 0.91, 14.722], [-9.081, -2.835, 14.788], [-3.126, 1.31, 16.424], [-6.557, -3.077, 16.477], [-10.516, -1.139, 16.528], [-6.143, 2.16, 16.754], [-9.018, 1.476, 16.761], [-5.226, 5.02, 16.752], [-9.495, -4.264, 16.628], [-5.04, -0.521, 16.866], [-0.933, 0.343, 16.638], [-7.474, -0.446, 17.504], [-3.498, 3.464, 17.535], [-3.647, -2.781, 16.929], [-7.393, -5.663, 17.523], [-8.596, -2.557, 18.436], [-4.279, 6.561, 18.719], [-4.25, 1.167, 18.719], [-8.527, 2.876, 18.624], [-6.716, 1.246, 19.416], [-6.764, -4.18, 19.403], [-10.934, -2.373, 19.35], [-2.759, -0.736, 17.865], [-9.663, 0.3, 19.474], [-9.77, -5.281, 19.182], [-5.67, 4.127, 19.524], [-5.336, -1.563, 19.431], [-8.487, -2.65, 21.246], [-4.078, 6.398, 21.726], [-4.647, 1.101, 21.614], [-8.438, 2.816, 21.464], [-3.142, 3.606, 21.418], [-2.485, -0.388, 20.232], [-7.322, -0.023, 21.448], [-7.151, -5.268, 21.754], [-9.713, 0.031, 22.296], [-9.712, -5.276, 22.216], [-5.578, 3.814, 22.463], [-5.586, -1.639, 22.39]]}, "structure_relaxed_in_r2scan": {"lattice_angstrom": [[-4.17, 7.223, 0.0], [-8.341, -7.223, 0.0], [1.492, 0.086, 37.754]], "species": ["Cu", "Cu", "Cu", "Cu", "Cu", "Cu", "Cu", "Y", "Cu", "Y", "Y", "Y", "Cd", "S", "S", "Y", "S", "Cu", "Y", "S", "S", "S", "Y", "Y", "Cd", "S", "S", "Cd", "S", "Cd", "S", "S", "S", "Cd", "Cd", "Cd", "Cd", "Cd", "Cd", "Cd", "S", "S", "S", "S", "S", "S", "Cd", "Cd", "Cd", "Cd", "Cd", "Cd", "S", "S", "S", "S", "S", "S", "Cd", "Cd", "Cd", "Cd", "Cd", "Cd", "S", "S", "S", "S", "S", "S", "Cd", "Cd", "Cd", "Cd", "Cd", "Cd", "S", "S", "S", "S", "S", "S", "Cd", "Cd", "Cd", "Cd", "Cd", "Cd", "S", "S", "S", "S", "S", "S", "Cu", "Cd", "Cd", "Cd", "Cd", "Y", "S", "S", "Cd", "Cd", "S", "S", "Y", "Y", "S", "Y", "Cu", "S", "Y", "S", "S", "Cu", "Y", "Y", "Y", "Cu", "Cu", "Cu", "Cu", "Cu", "Cu", "Cu", "Cu", "Cu", "Cu", "Cu", "Cu", "Cu", "Cu", "Cu", "Cu", "Cu", "Y", "Y", "Y", "Y", "Y", "Y", "Y", "Y", "Cu", "Cu", "Cu", "Cu", "Cu", "Cu", "Cu", "Cu"], "cartesian_positions_angstrom": [[-4.704, -1.881, -15.741], [-7.903, -3.774, -14.32], [-7.954, 1.522, -14.14], [-11.928, -1.839, -14.0], [-10.416, -3.747, -14.028], [-6.23, -0.22, -13.566], [-6.223, -5.571, -13.795], [-9.15, -1.112, -13.511], [-1.744, -1.706, -13.057], [-4.886, 2.788, -13.578], [-9.11, -6.05, -12.944], [-4.782, -3.087, -13.001], [-3.641, -0.152, -14.03], [-7.988, -4.334, -11.124], [-3.298, 2.312, -11.306], [-11.896, -2.196, -11.209], [-6.539, 3.711, -11.522], [-10.042, 1.84, -11.445], [-7.36, 1.164, -11.262], [-9.691, -0.523, -10.918], [-5.776, -1.197, -11.214], [-9.647, -7.667, -10.838], [-3.795, 0.047, -9.785], [-6.137, -3.342, -9.458], [-1.509, 3.237, -9.285], [-3.872, 4.726, -8.212], [-6.27, 1.164, -8.458], [-8.625, -0.058, -8.512], [-8.219, -2.435, -7.975], [-8.333, -7.182, -8.605], [-2.167, 1.198, -7.946], [-10.517, 1.479, -7.974], [-4.014, -2.216, -8.108], [-6.132, 3.719, -8.886], [-10.426, 1.204, -5.5], [-4.17, -2.408, -5.5], [-8.341, -2.408, -5.5], [-6.256, 1.204, -5.5], [-4.17, 4.816, -5.5], [-2.085, 1.204, -5.5], [-8.341, 0.0, -4.666], [-6.256, 3.612, -4.666], [-6.256, -3.612, -4.666], [-4.17, 0.0, -4.666], [-2.085, 3.612, -4.666], [0.0, 0.0, -4.666], [-8.341, 0.0, -2.112], [-6.256, 3.612, -2.112], [-6.256, -3.612, -2.112], [-4.17, 0.0, -2.112], [-2.085, 3.612, -2.112], [0.0, 0.0, -2.112], [-10.426, 1.204, -1.277], [-4.17, -2.408, -1.277], [-8.341, -2.408, -1.277], [-6.256, 1.204, -1.277], [-4.17, 4.816, -1.277], [-2.085, 1.204, -1.277], [-10.426, 1.204, 1.277], [-4.17, -2.408, 1.277], [-8.341, -2.408, 1.277], [-6.256, 1.204, 1.277], [-4.17, 4.816, 1.277], [-2.085, 1.204, 1.277], [-8.341, 0.0, 2.112], [-6.256, 3.612, 2.112], [-6.256, -3.612, 2.112], [-4.17, 0.0, 2.112], [-2.085, 3.612, 2.112], [0.0, 0.0, 2.112], [-8.341, 0.0, 4.666], [-6.256, 3.612, 4.666], [-6.256, -3.612, 4.666], [-4.17, 0.0, 4.666], [-2.085, 3.612, 4.666], [0.0, 0.0, 4.666], [-10.426, 1.204, 5.5], [-4.17, -2.408, 5.5], [-8.341, -2.408, 5.5], [-6.256, 1.204, 5.5], [-4.17, 4.816, 5.5], [-2.085, 1.204, 5.5], [-4.176, 4.734, 8.043], [-6.246, 1.243, 8.016], [-4.07, -2.429, 8.049], [-8.309, -2.414, 8.078], [-2.018, 1.215, 8.071], [-10.502, 1.208, 8.117], [-4.145, 0.011, 8.668], [-8.334, 0.024, 8.79], [-4.194, 7.124, 8.899], [-10.389, -3.613, 8.942], [-6.228, 3.562, 9.012], [-6.161, -3.577, 9.018], [-0.589, -0.079, 11.119], [-4.857, -0.226, 11.154], [-7.645, -0.411, 11.221], [-2.835, 4.214, 11.36], [-5.428, 3.019, 11.513], [-5.637, -3.769, 11.707], [-2.467, -1.087, 11.974], [-7.503, -5.585, 11.776], [-10.196, -0.65, 12.316], [-2.637, 1.508, 12.398], [-7.622, 2.338, 12.741], [-5.646, -2.376, 14.006], [-7.392, -0.015, 14.267], [-3.452, 3.543, 14.503], [-4.824, 1.071, 14.723], [-8.385, -5.604, 14.258], [-8.342, 3.102, 14.865], [-4.458, 6.102, 14.826], [-3.097, -1.141, 14.683], [-9.963, 0.882, 14.74], [-9.077, -2.853, 14.813], [-3.15, 1.359, 16.516], [-6.569, -3.072, 16.49], [-10.536, -1.103, 16.568], [-6.174, 2.188, 16.819], [-9.045, 1.504, 16.739], [-5.29, 5.015, 16.805], [-9.514, -4.245, 16.622], [-5.042, -0.487, 16.906], [-0.94, 0.38, 16.646], [-7.507, -0.396, 17.548], [-3.529, 3.508, 17.611], [-3.658, -2.733, 17.009], [-7.384, -5.645, 17.538], [-8.6, -2.535, 18.451], [-4.32, 6.544, 18.729], [-4.316, 1.194, 18.748], [-8.584, 2.884, 18.654], [-6.764, 1.249, 19.481], [-6.805, -4.173, 19.425], [-10.931, -2.317, 19.37], [-2.77, -0.674, 17.946], [-9.692, 0.354, 19.531], [-9.818, -5.323, 19.109], [-5.738, 4.147, 19.56], [-5.354, -1.572, 19.414], [-8.548, -2.654, 21.261], [-4.023, 6.302, 21.79], [-4.579, 1.029, 21.588], [-8.484, 2.863, 21.525], [-3.194, 3.518, 21.3], [-2.364, -0.384, 20.312], [-7.339, 0.003, 21.538], [-7.255, -5.31, 21.728], [-9.718, 0.145, 22.405], [-9.776, -5.383, 22.058], [-5.576, 3.751, 22.417], [-5.605, -1.679, 22.367]]}}], "notes_on_the_results": {"notes": ["in cells 1, 2, 3 and 4 the two interfaces together are rich in the semiconductor's anions, as the search could choose among a face's endings and add atoms; a real contact with fewer to draw on could have another barrier", "at electron barriers under 0.18 eV the Fermi level is inside r²SCAN's own conduction band, whose electrons may hold the barrier up", "in all of its cells the two crystals have mixed, so the interface isn't abrupt: the barrier there is that of the mixed layer found, and not of the contact's own crystal and face, and the interface energy includes the heat of that reaction, as far as this thin cell and short search let it go", "the search could add or remove atoms at the chemical potentials given, as if from a reservoir, and the interface energy includes what that gained; had the two crystals been their only source, with pure elements left over, the same cells would give −1.02 J/m², or less if those elements reacted in turn", "the calculated gap is 0.2 to 0.4 eV narrower than the measured one"]}, "run_times": ["structure search with the learned potential PET-MAD, 6 runs (102 to 160 atoms): 488 to 1,180 s each on 16 vCPUs (AMD EPYC).", "r²SCAN relaxation in our DFT code, 4 runs (103 to 152 atoms): 95 to 984 s each on 16 vCPUs (AMD EPYC, Intel Xeon).", "r²SCAN single point in our DFT code (108 atoms): 1,047 s on 16 vCPUs (AMD EPYC).", "r²SCAN single point in our DFT code, 2 runs (103 to 116 atoms): 129 to 203 s each on 16 vCPUs (AMD EPYC, Intel Xeon).", "r²SCAN single point in our DFT code (152 atoms): 250 s on 60 vCPUs (Intel Xeon)."]}